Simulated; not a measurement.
{"material": "amorphous SiO₂/largely crystalline HfO₂ with an oxide layer of 75% Sn and 25% Ce", "family": "dipole layers between amorphous silica and largely crystalline hafnia", "design": {"dopant": "Sn", "codopant": "Ce", "share": 25}, "added_cations_1e14_per_cm2": {"Ce": 1.81, "Sn": 5.44}, "method": "Learned potentials made this structure. NEP89 quenched the two films, and PET-MAD relaxed them, and then, with every mass set to 25 u, melted the middle of the stack at 5000 K, held it at 3200 K for 4.5 ps, cooled it to 1400 K in 9 ps and then to 100 K, and relaxed it. r²SCAN at 500 eV (PAW, Γ point, dipole correction) then relaxed it for up to 12 steps, towards 0.12 eV/Å. Atoms tagged 0 stayed where the potentials put them, and those tagged 2 moved as one body. The undoped stacks' and crystalline oxides' values were calculated beforehand in the DFT code, with the same PAW files. A threshold shift is the vacuum step of a blank, which is the same stack with a layer of HfO₂, less this stack's.", "check_against_measurements": "This method missed its check: for six elements, differences between mean shifts were 0.32 V off, where 0.25 was allowed and predicting no change gives 0.44. That supports a large change's direction, and not its size. The other quantities are unchecked. No measured shift was compared for Ce. No measured shift was compared for Sn.", "limits": "There is no silicon channel, gate metal or fixed charge, and the layer was put at the interface by hand. The potentials have no explicit long-range electrostatics. PET-MAD's energies favour large dipoles more than r²SCAN's do, so it probably exaggerates differences between layers. The slab's free faces can set its gap. The melt's height is fixed by an assumed volume for each oxide, which the added thickness mostly repeats.", "note": "This is one small glass. Its step scatters from glass to glass by 0.6 to 1.2 V, depending on the layer, so only the mean of many is a prediction. A state's shares are as the DFT code divides it among the atoms, and another division would give other shares.", "zero_of_the_shifts": "The blank only adds HfO₂ to HfO₂, which should shift nothing, yet its vacuum step lies 0.26 ± 0.05 V from that of the stack with no layer, for an unknown cause. So the zero of these shifts is unsure by about that much, and those from the blank were mostly more negative than the measured ones. This layer's mean shift is negative from the blank and positive from the stack with no layer, so the calculation doesn't show which way it moves a threshold.", "threshold_shift_of_all_cells_V": {"mean": -0.17, "standard_error": 0.061, "cells": 120, "mean_from_the_stack_with_no_layer": 0.108}, "r2SCAN": {"vacuum_step_hafnia_less_silica_eV": -0.908, "slab_gap_eV": 1.043, "highest_filled_state_shares": {"O": 0.96, "Si": 0.0, "Hf": 0.04, "Sn": 0.0, "Ce": 0.0}, "lowest_empty_state_shares": {"O": 0.03, "Si": 0.0, "Hf": 0.0, "Sn": 0.0, "Ce": 0.97}, "threshold_shift_V": -0.787, "largest_force_left_eV_per_angstrom": 0.175, "dopants": {"Ce": {"effective_coordination_number": 3.6, "oxygen_bond_angstrom": 2.148, "share_of_its_oxygens_on_Si": 0.71, "share_of_its_oxygens_on_Hf": 0.0}, "Sn": {"effective_coordination_number": 4.79, "oxygen_bond_angstrom": 2.014, "share_of_its_oxygens_on_Si": 0.52, "share_of_its_oxygens_on_Hf": 0.48}}, "Si_O_Si_bridges": 34, "oxygens_on_one_Si": 28, "O_O_bonds": 0}, "structure_from_the_learned_potentials": {"cell_angstrom": [10.5, 10.5, 30.0], "elements": "O O O O O Si Si O O O O O O O Si O O Si O O O Si Si Si Si O O Si O O O Si O Si O O O O O O O Si O O O Si O Si O O Si Si O O Si O Si O O Si Si O O O Si O Si O O Si O Si O O O O Hf Hf O Hf Hf O O O O O O O O Hf O O Hf Hf O Hf O Hf Hf O O O Hf O Hf Hf O Hf O Hf O O O O Hf O Hf Hf O Hf O Hf O Hf O O O O O O O O O O O O O O O Hf Hf Hf O O O O O Sn Sn O Sn Ce O Sn O O O O O Sn O Ce O O O O Sn O", "tags": "000100001100000111100001011101001111100100100110101111101101001110011110211212212211111222212122211111211222112122121222111211122212112221212112111111111111111111111111", "positions_angstrom": [[8.595, 2.858, 5.482], [7.49, 2.323, 7.792], [4.572, 2.184, 8.077], [3.043, 6.22, 12.303], [8.938, 7.068, 8.734], [7.246, 3.088, 6.383], [4.482, 1.883, 6.488], [7.182, 4.684, 6.666], [6.586, 1.705, 15.822], [0.501, 1.111, 11.822], [0.291, 10.341, 8.147], [3.583, 8.041, 6.03], [9.866, 8.601, 6.441], [5.073, 6.066, 6.594], [10.054, 2.414, 6.084], [3.914, 3.779, 12.548], [10.039, 7.935, 15.616], [4.586, 1.295, 9.503], [3.198, 0.52, 9.965], [5.875, 2.416, 5.804], [7.478, 7.368, 6.632], [3.532, 6.531, 6.634], [8.811, 2.454, 8.714], [2.677, 6.701, 13.827], [6.568, 6.095, 7.169], [8.845, 3.622, 9.816], [0.981, 5.902, 9.672], [4.64, 2.353, 12.275], [2.935, 6.519, 8.155], [3.427, 4.859, 10.166], [10.207, 0.818, 5.746], [3.209, 9.513, 6.618], [5.625, 5.545, 11.586], [6.355, 9.501, 19.783], [8.497, 0.98, 12.219], [3.599, 1.18, 12.731], [9.016, 1.139, 9.612], [2.65, 5.409, 5.821], [6.499, 6.269, 8.79], [5.734, 0.112, 9.642], [4.184, 0.282, 6.242], [2.167, 3.931, 6.362], [0.218, 5.066, 11.962], [8.343, 9.506, 8.259], [10.048, 2.59, 7.694], [7.606, 6.937, 9.756], [6.052, 4.353, 15.513], [9.527, 10.202, 9.156], [8.267, 6.243, 11.052], [0.786, 3.398, 5.658], [4.069, 5.125, 11.634], [10.181, 6.677, 14.618], [9.692, 9.534, 10.674], [1.695, 8.681, 10.506], [9.785, 10.488, 12.051], [2.064, 4.099, 7.996], [2.974, 9.37, 9.812], [3.416, 8.118, 14.054], [1.741, 9.798, 6.022], [6.559, 3.202, 16.517], [8.673, 8.107, 7.465], [3.147, 9.31, 8.22], [9.258, 1.314, 14.865], [6.967, 9.877, 14.464], [5.691, 9.283, 10.618], [3.262, 2.797, 5.957], [2.335, 5.307, 9.067], [6.948, 8.324, 10.268], [5.589, 3.09, 17.828], [3.11, 0.718, 15.886], [4.272, 8.553, 10.374], [0.245, 10.005, 6.557], [3.827, 2.809, 24.451], [2.433, 4.276, 17.617], [7.404, 8.268, 19.888], [1.386, 2.808, 24.512], [3.556, 2.646, 17.988], [2.535, 4.558, 24.086], [9.035, 8.057, 22.497], [1.622, 3.998, 15.612], [10.447, 6.307, 22.987], [9.076, 9.813, 24.447], [2.08, 2.151, 19.331], [2.846, 5.566, 14.943], [3.017, 0.606, 17.524], [10.19, 9.92, 20.63], [3.197, 2.394, 15.82], [9.075, 2.812, 24.45], [6.634, 2.81, 24.504], [2.534, 1.057, 24.085], [6.315, 1.06, 22.686], [9.984, 6.322, 20.937], [7.781, 4.559, 24.078], [1.881, 4.435, 19.582], [1.386, 9.806, 24.51], [10.448, 2.809, 22.981], [9.038, 1.066, 22.494], [9.09, 4.501, 20.407], [8.748, 1.41, 20.471], [8.383, 10.347, 16.741], [2.372, 6.265, 20.065], [10.302, 2.913, 20.911], [2.534, 8.056, 24.087], [0.521, 10.298, 17.144], [6.346, 10.119, 16.488], [5.196, 6.31, 22.977], [6.311, 4.56, 22.688], [7.782, 8.059, 24.079], [5.169, 6.028, 17.801], [10.076, 9.852, 15.478], [3.787, 1.06, 22.5], [1.04, 7.002, 13.69], [6.635, 6.31, 24.503], [3.828, 9.812, 24.457], [9.319, 8.103, 20.229], [3.786, 8.064, 22.5], [9.277, 5.872, 17.552], [7.784, 1.06, 24.077], [1.063, 1.059, 22.696], [10.45, 9.807, 22.98], [5.604, 8.282, 15.954], [5.688, 5.057, 19.35], [7.655, 3.076, 20.404], [5.197, 2.809, 22.978], [5.968, 2.199, 13.122], [6.066, 6.789, 13.965], [5.096, 6.404, 20.704], [1.061, 4.56, 22.7], [1.388, 6.307, 24.518], [3.83, 6.31, 24.454], [0.004, 5.434, 15.677], [6.635, 9.81, 24.505], [10.468, 4.652, 18.856], [8.076, 3.921, 12.978], [9.032, 4.565, 22.495], [3.784, 4.564, 22.497], [9.076, 6.309, 24.459], [3.989, 3.896, 19.634], [1.063, 8.054, 22.698], [1.279, 0.287, 18.916], [5.196, 9.81, 22.982], [3.488, 7.872, 20.47], [2.322, 9.258, 19.689], [6.312, 8.061, 22.688], [9.806, 1.339, 18.789], [0.463, 2.773, 16.576], [8.116, 3.41, 17.015], [7.281, 5.724, 12.758], [5.275, 8.774, 13.946], [4.919, 2.347, 10.677], [5.989, 6.306, 16.006], [0.356, 7.048, 11.263], [7.879, 6.42, 16.374], [1.784, 1.427, 13.296], [8.991, 6.583, 13.553], [1.795, 0.275, 14.942], [5.728, 9.615, 12.204], [9.826, 7.501, 18.435], [7.204, 0.31, 20.136], [9.316, 1.812, 16.915], [1.116, 3.173, 13.795], [9.681, 3.354, 11.778], [10.143, 9.626, 13.347], [4.471, 10.498, 15.396], [5.062, 9.344, 20.758], [5.767, 9.713, 18.296], [7.437, 1.241, 13.9], [7.808, 5.402, 19.06]]}, "structure_after_r2SCAN": {"cell_angstrom": [10.5, 10.5, 30.0], "elements": "O O O O O Si Si O O O O O O O Si O O Si O O O Si Si Si Si O O Si O O O Si O Si O O O O O O O Si O O O Si O Si O O Si Si O O Si O Si O O Si Si O O O Si O Si O O Si O Si O O O O Hf Hf O Hf Hf O O O O O O O O Hf O O Hf Hf O Hf O Hf Hf O O O Hf O Hf Hf O Hf O Hf O O O O Hf O Hf Hf O Hf O Hf O Hf O O O O O O O O O O O O O O O Hf Hf Hf O O O O O Sn Sn O Sn Ce O Sn O O O O O Sn O Ce O O O O Sn O", "tags": "000100001100000111100001011101001111100100100110101111101101001110011110211212212211111222212122211111211222112122121222111211122212112221212112111111111111111111111111", "positions_angstrom": [[8.595, 2.858, 5.482], [7.49, 2.323, 7.792], [4.572, 2.184, 8.077], [3.029, 6.418, 12.213], [8.938, 7.068, 8.734], [7.246, 3.088, 6.383], [4.482, 1.883, 6.488], [7.182, 4.684, 6.666], [6.671, 2.277, 15.652], [0.595, 1.414, 11.748], [0.291, 10.341, 8.147], [3.583, 8.041, 6.03], [9.866, 8.601, 6.441], [5.073, 6.066, 6.594], [10.054, 2.414, 6.084], [3.762, 3.876, 12.458], [10.134, 8.401, 15.593], [4.626, 1.317, 9.479], [3.264, 0.527, 9.975], [5.875, 2.416, 5.804], [7.478, 7.368, 6.632], [3.532, 6.531, 6.634], [8.811, 2.454, 8.714], [2.752, 7.132, 13.668], [6.568, 6.095, 7.169], [8.879, 3.639, 9.804], [0.978, 5.827, 9.745], [4.589, 2.492, 12.214], [2.935, 6.519, 8.155], [3.48, 4.95, 10.141], [10.207, 0.818, 5.746], [3.209, 9.513, 6.618], [5.621, 5.602, 11.735], [6.176, 10.424, 19.635], [8.603, 1.339, 12.153], [3.581, 1.31, 12.731], [8.975, 1.13, 9.575], [2.65, 5.409, 5.821], [6.499, 6.269, 8.79], [5.786, 0.143, 9.462], [4.184, 0.282, 6.242], [2.167, 3.931, 6.362], [0.216, 5.336, 12.14], [8.343, 9.506, 8.259], [10.048, 2.59, 7.694], [7.614, 6.903, 9.764], [6.154, 4.928, 15.333], [9.527, 10.202, 9.156], [8.248, 6.181, 11.059], [0.786, 3.398, 5.658], [4.047, 5.26, 11.637], [10.25, 7.188, 14.498], [9.777, 9.695, 10.744], [1.767, 8.709, 10.491], [9.868, 10.806, 12.034], [2.064, 4.099, 7.996], [3.054, 9.396, 9.81], [3.566, 8.524, 13.706], [1.741, 9.798, 6.022], [6.559, 3.748, 16.38], [8.673, 8.107, 7.465], [3.147, 9.31, 8.22], [9.34, 1.81, 14.804], [6.918, 10.457, 14.321], [5.791, 9.36, 10.484], [3.262, 2.797, 5.957], [2.335, 5.307, 9.067], [7.019, 8.329, 10.249], [5.516, 3.582, 17.602], [3.027, 1.376, 16.043], [4.373, 8.593, 10.341], [0.245, 10.005, 6.557], [3.578, 3.777, 24.312], [2.449, 5.006, 17.504], [7.295, 9.29, 19.897], [1.137, 3.776, 24.372], [3.549, 3.378, 18.01], [2.286, 5.526, 23.946], [8.786, 9.026, 22.358], [1.616, 4.515, 15.529], [10.198, 7.275, 22.848], [8.827, 10.781, 24.308], [1.958, 3.083, 19.37], [2.892, 6.077, 14.854], [2.853, 1.378, 17.67], [10.035, 10.881, 20.574], [3.135, 3.026, 15.846], [8.826, 3.78, 24.31], [6.385, 3.778, 24.365], [2.285, 2.026, 23.945], [6.066, 2.028, 22.547], [9.872, 7.3, 20.798], [7.532, 5.527, 23.939], [1.89, 5.323, 19.408], [1.136, 10.774, 24.371], [10.199, 3.778, 22.842], [8.789, 2.034, 22.354], [9.021, 5.53, 20.246], [8.375, 2.478, 20.35], [8.304, 10.906, 16.659], [2.357, 7.17, 19.848], [9.982, 3.824, 20.776], [2.285, 9.024, 23.948], [0.347, 11.123, 17.215], [6.238, 10.694, 16.33], [4.947, 7.278, 22.838], [6.062, 5.528, 22.548], [7.533, 9.027, 23.94], [5.233, 6.557, 17.718], [10.019, 10.39, 15.583], [3.538, 2.028, 22.36], [1.106, 7.497, 13.546], [6.386, 7.278, 24.363], [3.579, 10.78, 24.317], [9.202, 9.092, 20.125], [3.537, 9.032, 22.361], [9.378, 6.897, 17.401], [7.535, 2.028, 23.937], [0.814, 2.027, 22.556], [10.201, 10.775, 22.841], [5.546, 8.808, 15.751], [5.755, 5.842, 19.427], [7.333, 4.238, 20.201], [4.948, 3.778, 22.839], [5.936, 2.529, 13.021], [6.208, 7.202, 13.859], [5.028, 7.308, 20.577], [0.812, 5.528, 22.56], [1.138, 7.275, 24.378], [3.581, 7.278, 24.314], [0.05, 5.974, 15.561], [6.386, 10.778, 24.366], [10.472, 5.64, 18.746], [8.152, 4.052, 13.125], [8.783, 5.534, 22.355], [3.534, 5.532, 22.358], [8.827, 7.277, 24.319], [4.052, 4.684, 19.567], [0.814, 9.022, 22.559], [1.07, 1.234, 19.006], [4.947, 10.779, 22.842], [3.37, 8.821, 20.318], [2.091, 10.175, 19.738], [6.063, 9.029, 22.549], [9.556, 2.193, 18.778], [0.451, 3.393, 16.588], [8.071, 3.988, 16.948], [7.309, 5.859, 12.867], [5.464, 9.109, 13.725], [4.929, 2.387, 10.634], [6.02, 6.848, 15.952], [0.363, 7.201, 11.223], [7.902, 7.125, 16.203], [1.79, 1.714, 13.327], [9.052, 7.002, 13.435], [1.784, 0.778, 15.091], [5.886, 9.897, 11.992], [9.732, 8.566, 18.308], [6.88, 1.36, 19.814], [9.286, 2.418, 16.819], [1.144, 3.49, 13.758], [9.786, 3.608, 11.734], [10.239, 10.109, 13.422], [4.407, 11.208, 15.621], [4.886, 10.325, 20.623], [5.609, 10.277, 18.136], [7.541, 1.845, 13.803], [7.854, 6.432, 18.878]]}, "run_times": ["melt and quench of 2 cells with the learned potential PET-MAD, 64 runs (168 atoms): 2,030 to 7,468 s each on 4 vCPUs (AMD EPYC, Intel Xeon).", "r²SCAN relaxation, 128 runs (168 atoms): 374 to 7,427 s each on 16 vCPUs (AMD EPYC, Intel Xeon).", "HSE06 single point, 3 runs (168 atoms): 549 to 1,929 s each on 16 vCPUs (AMD EPYC, Intel Xeon)."]}